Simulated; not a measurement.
{"formula": "Tb16B4Br23", "space_group": "C2/m", "property": "orbital make-up of the electronic states", "method": {"name": "r²SCAN+rVV10, with Löwdin's projections of the states", "program": "our DFT code", "known_error": "In our tests on 61 crystals, our DFT code and VASP agreed within 0.05 eV on a centre and 1 point on a share nine times in ten, but another choice of orbitals often changes a share by 10 to 60% of itself, and typically moves a centre by 0.1 eV, or by 0.3 for an early metal's d and 0.7 for a metal's p."}, "notes": ["Our DFT code projects the states on free atoms' orbitals, made orthogonal by Löwdin's method, and our own script averages over energy, so counts and shares are approximate.", "A shell's centre is the mean energy of the middle 80% of its filled states, over all its element's atoms, and its marks are the means around their 10% and 90% points. Its count includes its share of the bonds, so a formally empty shell has one too.", "Energies are from the Fermi level, and states are counted down to −17 eV. A shell may have gaps between its marks, so its centre is a mean and needn't be a level. Weight in a distant band can pull a mark far out, and the centre too.", "Densities of states are of both spins, and are converged to about 5%, except beside narrow peaks and in dips. Those at the Fermi level are averaged over about 0.1 eV, so beside a steep edge they take in its tail.", "The rest of the states lies in shells that aren't named, such as most elements' outer s, or in no orbital, as between the atoms. Most metals' empty p shells aren't projected on, so their neighbours' counts and shares take in part of that weight.", "The d shell of Tb is wide enough to take in part of the neighbours' states, so its weight in the filled states and at the Fermi level can be too high.", "These states are calculated without spin–orbit coupling, which would split Br 4p.", "The remaining notes are on the crystal's structure and ground state.", "Tb is calculated as trivalent, with its 4f electrons held in the core, so their moment and levels are left out. Its PAW file is pslibrary's, regenerated with an added f projector that was set by agreement with VASP.", "Without a U, r²SCAN+rVV10 can turn an insulating oxide or halide with moments into a metal.", "r²SCAN+rVV10 can give a metal moments that are too large, or that the real one lacks, and can choose the wrong order."], "caution": "The crystal's structure or ground state is in some doubt; see the notes after the results.", "structure": {"cell": {"a": 17.463, "b": 11.994, "c": 11.891, "beta": 104.07}, "sites": [["Tb", "4i", 0.1859, 0, 0.7249], ["Tb", "4i", 0.4947, 0, 0.8479], ["Tb", "8j", 0.0007, 0.1918, 0.8463], ["Tb", "8j", 0.1499, 0.3496, 0.0625], ["Tb", "8j", 0.1624, 0.3513, 0.3744], ["B", "4g", 0, 0.3292, 0], ["B", "4i", 0.332, 0, 0.7705], ["Br", "2a", 0, 0, 0], ["Br", "4i", 0.0096, 0, 0.6836], ["Br", "4i", 0.3303, 0, 0.1163], ["Br", "4i", 0.3341, 0, 0.4432], ["Br", "8j", 0.0051, 0.3347, 0.6603], ["Br", "8j", 0.1662, 0.1616, 0.225], ["Br", "8j", 0.1677, 0.1704, 0.5552], ["Br", "8j", 0.1711, 0.168, 0.8945]], "relaxed_in": "r²SCAN+rVV10", "starting_structure": "a measured one from the Crystallography Open Database"}, "values": {"filled_shells": {"Tb 5d": {"electrons_per_atom": 1.9, "centre_eV": -3.26, "lower_mark_eV": -6.4, "upper_mark_eV": -0.4}, "B 2p": {"electrons_per_atom": 2.6, "centre_eV": -1.43, "lower_mark_eV": -2.1, "upper_mark_eV": -1.1}, "Br 4p": {"electrons_per_atom": 5.3, "centre_eV": -5.14, "lower_mark_eV": -6.4, "upper_mark_eV": -4.1}}, "states_at_the_fermi_level_per_eV_per_atom": 0.12, "mean_states_per_eV_per_atom_in_ranges_from_the_fermi_level": {"−1.5 to 0 eV": 0.28, "−0.3 to 0 eV": 0.28, "0 to 0.3 eV": 0.13, "0 to 1.5 eV": 0.28}, "shares_at_the_fermi_level_percent": {"Tb 5d": 91, "Br 4p": 4, "B 2p": 1, "the rest": 3}, "states_at_the_fermi_level_per_eV_per_atom_of_its_element": {"Tb 5d": 0.31, "B 2p": 0.017, "Br 4p": 0.01}}, "ground_state": {"method": "r²SCAN+rVV10", "program": "our DFT code", "energy_above_hull_meV_per_atom": 1, "magnetic_order_without_4f_moments": "ferromagnetic", "kind_of_order_is_decided_in_this_method": false}, "notes_on_the_results": {"notes": ["Within 1.5 eV of the Fermi level the density of states, per eV and atom and averaged over about 0.1 eV, is highest (1.07) at −1.15 eV. It stays above half of that from −1.28 to −1.02 eV. Unaveraged, it is under 0.002, as in a gap or a very light band, from about −0.97 to −0.57 eV.", "The remaining notes are on the crystal's structure and ground state.", "The magnetic order is undecided, since a rougher run with opposed spins, which are slight within the atomic spheres, ended near or below parallel spins and wasn't followed up."]}, "run_times": {"this_property": ["Our DFT code, r²SCAN+rVV10 single point with density of states (43 atoms, 48 k-points, 294-point k-mesh for the density of states, spin-polarised): 12 min on 16 vCPUs (AMD EPYC)."]}}